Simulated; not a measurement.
{"subject": "a clean grain boundary", "material": "Al (fcc)", "boundary": "Σ77 (645)[11-2] symmetric tilt boundary", "method": "Plane-wave PAW DFT in our DFT code, at 0 K, without vibrations or spin–orbit coupling. The cell is a periodic bicrystal of 120 atoms, with two equivalent boundaries about 14 Å apart. r²SCAN relaxed its atoms (to 0.01 eV/Å, from a shaken start in place of the program's test for saddles) and its third vector, with the other two held at r²SCAN's bulk lattice. The boundary's energy is the bicrystal's excess over the perfect crystal, on the same k-points in the plane. The work of separation is the energy to part one boundary into two faces in the same repeat, so it has no plastic work and no larger reconstruction. The faces are as the cut leaves them, and may keep part of the boundary. r²SCAN relaxed the faces on a coarser mesh, and their energy is on the bicrystal's. The values in PBEsol and RPBE are single points on r²SCAN's structures, scaled evenly to each method's own bulk volume. The bicrystal's mesh has 80 k-points, a Gaussian smearing of 0.15 eV is extrapolated to none, and the smooth cutoff's middle is 450 eV in r²SCAN, 450 eV in PBEsol and 450 eV in RPBE. The search for lower electronic states was on for these energies.", "search": "Potentials only proposed the structures. 931 trials, many with annealing, varied the grains' slide and the boundary's number of atoms, in repeats of up to 2 coincidence cells. Most ran on the learned potential NEP89, and the learned potential PET-MAD ranked the best. The first two searches, which were independent, ended on the same energy. r²SCAN relaxed 4 candidates, and this is the lowest that ended soundly, or the simplest within 0.003 J/m² plus 0.7% of it. The cut is the weakest that the potential found among 95 flat and wavy ones.", "lab_check": "This sort missed its lab check, of clean boundaries in metals. The median of three of our higher-energy boundaries stood for a polycrystal. The energies were measured hot, and ours are at 0 K. Works of separation are unchecked.", "our_tests": "These are of samples from all our crystals. Of 62 boundaries searched again, about three times as long and from other seeds, 4 fell by 3 to 5% in energy and no other by over 1%. In 30, grains 1.7 times as thick changed the energy by 1.3% on average (at most 6.5%), and the excess volume by 0.03 Å (10% of its mean). Relaxing 13 again, with no symmetry and the program's own tolerances and test for saddles, left 12 within 0.5%, while one grain of the other transformed. On six, VASP's r²SCAN was within 3% of our DFT code's in the work of separation, and in the energy within 4%, or 0.003 J/m² for a twin of 0.02.", "geometry": {"relation": "The upper grain is the lower one turned by 180° about the boundary's normal.", "disorientation_deg": 55.1, "lower_grain's_directions": {"x": "[11-2]", "y": "[-13 17 2]"}, "r²SCAN_lattice_constants_A": [3.995, 3.995, 3.995], "in_series": ["symmetric tilt about [11-2], at 161.4° (the tilt angle, which is 0° on (1-10))"]}, "boundary_energy_J_m2": {"r²SCAN": 0.581, "PBEsol": 0.495, "RPBE": 0.438}, "work_of_separation_J_m2": {"r²SCAN": 1.46, "PBEsol": 1.62, "RPBE": 1.2}, "agreement": "The methods agree on the sign of the boundary's energy, and span 25% of r²SCAN's value. The methods agree on the sign of the work of separation, and span 29% of r²SCAN's value.", "r²SCAN_plain_faces": {"about": "r²SCAN relaxed the perfect crystal's slab, 14 Å thick or more and in its smallest repeat, at the flat cut on this plane that the potential found weakest. Where the grains' planes differ, it's the mean of their two slabs. The work to those faces is the work of that cleaving less the boundary's energy.", "work_of_cleaving_the_perfect_crystal_J_m2": 2.03, "work_of_separation_to_those_faces_J_m2": 1.45}, "r²SCAN_form": {"about": "A bond joins atoms within 3.41 Å. An atom is disturbed if its nearest shells, of twelve or more atoms, lie, as a root mean square, over a tenth of the shortest bond from their places in either grain. A hole's radius is the distance from its middle to the nearest nucleus. Counts are for one boundary.", "excess_volume_A3_per_A2": 0.34, "repeat_in_coincidence_cells": 1, "repeat's_area_A2": 70.0, "the_boundary's_plane_is": "a glide plane", "disturbed_atoms_per_nm2": 31.4, "net_bonds_missing_per_nm2": 14.3, "bonds_cut_in_separation_per_nm2": 34.3, "shortest_distances_A": {"bicrystal": {"Al–Al": 2.63}, "bulk": {"Al–Al": 2.82}}, "roomiest_hole's_radius_A": {"bicrystal": 2.34, "bulk": 2.0}}, "r²SCAN_sites": {"about": "The 12 most disturbed of the boundary's unlike sites, and then the bulk's.", "columns": ["element", "height_over_the_boundary_A", "in_each_repeat", "bonds", "shortest_bond_A", "mean_bond_A", "voronoi_volume_A3"], "rows": [["Al", 0.56, 2, 9, 2.63, 2.71, 16.3], ["Al", 1.86, 2, 11, 2.77, 2.88, 17.9], ["Al", 1.51, 2, 11, 2.66, 2.81, 16.5], ["Al", 1.77, 2, 12, 2.75, 2.86, 16.5], ["Al", 1.7, 2, 12, 2.7, 2.83, 16.0], ["Al", 1.24, 2, 10, 2.63, 2.8, 17.3], ["Al", 2.3, 2, 11, 2.67, 2.85, 17.2], ["Al", 0.59, 2, 11, 2.76, 2.8, 16.5], ["Al", 0.6, 2, 12, 2.8, 2.95, 18.5], ["Al", 2.61, 2, 11, 2.68, 2.81, 16.7], ["Al", 0.62, 2, 12, 2.75, 2.86, 16.5], ["Al", 2.98, 2, 12, 2.76, 2.85, 16.3], ["Al", "bulk", null, 12, 2.82, 2.82, 15.9]]}, "r²SCAN_other_forms": [{"repeat_in_coincidence_cells": 1, "boundary_energy_J_m2": 0.592, "excess_volume_A3_per_A2": 0.34}, {"repeat_in_coincidence_cells": 2, "boundary_energy_J_m2": 0.614, "excess_volume_A3_per_A2": 0.4}], "r²SCAN_structure": {"about": "The relaxed bicrystal, in Cartesian Å. One boundary lies at z = 13.99, and the other at about 0.", "cell": [[4.892, 0.0, 0.0], [1.631, 14.31, 0.0], [0.0, 0.0, 27.984]], "atoms": ["Al 2.43 8.89 0.56", "Al 4.89 7.56 0.59", "Al 4.92 4.71 0.60", "Al 2.46 6.11 0.62", "Al 2.50 3.44 1.24", "Al 4.87 2.01 1.51", "Al 2.46 0.53 1.70", "Al 1.64 13.44 1.77", "Al 4.07 12.02 1.86", "Al 1.60 10.74 2.30", "Al 4.11 9.32 2.61", "Al 1.61 7.86 2.88", "Al 4.06 6.46 2.98", "Al 1.60 5.11 3.21", "Al 4.08 3.75 3.49", "Al 1.64 2.33 3.71", "Al 4.08 0.92 3.94", "Al 3.24 13.82 4.12", "Al 5.68 12.46 4.33", "Al 3.25 11.07 4.58", "Al 5.72 9.68 4.85", "Al 3.27 8.27 5.07", "Al 0.80 6.87 5.32", "Al 3.25 5.49 5.52", "Al 0.82 4.09 5.75", "Al 3.26 2.70 5.97", "Al 0.82 1.29 6.19", "Al 4.88 14.21 6.41", "Al 2.43 12.81 6.64", "Al 4.88 11.43 6.88", "Al 2.45 10.04 7.11", "Al 4.91 8.65 7.36", "Al 2.46 7.26 7.58", "Al 4.89 5.86 7.81", "Al 2.45 4.46 8.02", "Al 4.89 3.06 8.24", "Al 2.46 1.67 8.47", "Al 4.90 0.29 8.67", "Al 4.06 13.20 8.92", "Al 1.62 11.79 9.14", "Al 4.08 10.39 9.41", "Al 1.66 9.00 9.66", "Al 4.09 7.65 9.87", "Al 1.63 6.23 10.05", "Al 4.07 4.82 10.28", "Al 1.63 3.41 10.50", "Al 4.11 2.04 10.78", "Al 1.65 0.70 11.01", "Al 5.73 13.61 11.11", "Al 3.23 12.14 11.38", "Al 5.74 10.72 11.69", "Al 3.26 9.45 12.13", "Al 5.70 8.02 12.22", "Al 3.25 6.63 12.29", "Al 0.84 5.15 12.48", "Al 3.21 3.72 12.76", "Al 3.25 1.04 13.37", "Al 0.79 2.45 13.39", "Al 2.44 13.91 13.40", "Al 4.91 12.58 13.43", "Al 4.09 5.42 14.56", "Al 1.63 6.75 14.59", "Al 1.60 9.60 14.60", "Al 4.07 8.20 14.61", "Al 4.02 10.87 15.23", "Al 1.65 12.30 15.51", "Al 4.06 13.78 15.69", "Al 4.88 0.87 15.76", "Al 2.45 2.29 15.85", "Al 4.92 3.57 16.29", "Al 2.41 4.99 16.60", "Al 4.91 6.45 16.87", "Al 2.47 7.85 16.97", "Al 4.93 9.20 17.20", "Al 2.44 10.56 17.49", "Al 4.88 11.98 17.70", "Al 2.44 13.39 17.93", "Al 3.28 0.49 18.11", "Al 0.85 1.85 18.32", "Al 3.27 3.24 18.58", "Al 0.81 4.63 18.85", "Al 3.25 6.04 19.06", "Al 5.72 7.44 19.31", "Al 3.28 8.82 19.51", "Al 5.71 10.22 19.75", "Al 3.26 11.61 19.97", "Al 5.70 13.02 20.18", "Al 1.64 0.10 20.40", "Al 4.09 1.50 20.63", "Al 1.64 2.88 20.87", "Al 4.07 4.27 21.10", "Al 1.62 5.66 21.35", "Al 4.06 7.05 21.57", "Al 1.63 8.45 21.80", "Al 4.08 9.85 22.01", "Al 1.63 11.25 22.23", "Al 4.06 12.64 22.47", "Al 1.62 14.02 22.66", "Al 2.46 1.11 22.91", "Al 4.90 2.52 23.13", "Al 2.44 3.92 23.40", "Al 4.86 5.31 23.66", "Al 2.43 6.66 23.86", "Al 4.90 8.08 24.04", "Al 2.46 9.49 24.27", "Al 4.90 10.90 24.49", "Al 2.41 12.27 24.77", "Al 4.87 13.61 25.00", "Al 0.80 0.70 25.11", "Al 3.29 2.17 25.37", "Al 0.78 3.59 25.68", "Al 3.26 4.86 26.12", "Al 0.83 6.29 26.21", "Al 3.28 7.68 26.28", "Al 5.68 9.16 26.47", "Al 3.31 10.59 26.75", "Al 3.27 13.27 27.36", "Al 5.73 11.86 27.38", "Al 4.08 0.40 27.39", "Al 1.62 1.73 27.42"]}, "run_times": ["search for the boundary's low forms, on the learned potential NEP89 (in LAMMPS) and the learned potential PET-MAD, 2 runs: 477 to 667 s each on 16 vCPUs (AMD EPYC).", "r²SCAN relaxation of the bulk, in our DFT code (1 atoms): 8 s on 16 vCPUs (AMD EPYC).", "r²SCAN relaxation of one form of the boundary, with single points of it and of the perfect crystal, in our DFT code, 3 runs (120 atoms): 181 to 723 s each on 16 vCPUs (AMD EPYC, Intel Xeon, Intel Xeon 6975P-C).", "r²SCAN relaxation of one form of the boundary, with single points of it and of the perfect crystal, in our DFT code (240 atoms): 279 s on 32 vCPUs (AMD EPYC 9755).", "r²SCAN single points of the bicrystal and the perfect crystal, in our DFT code, 3 runs (120 to 240 atoms): 153 to 397 s each on 32 vCPUs (AMD EPYC 9755, Intel Xeon).", "search for the weakest cut, on the learned potential PET-MAD (120 atoms): 133 s on 16 vCPUs (AMD EPYC).", "r²SCAN relaxation and single point of the cleaved cell, in our DFT code (120 atoms): 425 s on 32 vCPUs (Intel Xeon).", "PBEsol relaxation of the bulk, in our DFT code (1 atoms): 8 s on 16 vCPUs (AMD EPYC).", "PBEsol single points of the bicrystal and the perfect crystal, in our DFT code (120 atoms): 428 s on 16 vCPUs (Intel Xeon).", "PBEsol single point of the cleaved cell, in our DFT code (120 atoms): 218 s on 32 vCPUs (AMD EPYC 9755).", "RPBE relaxation of the bulk, in our DFT code (1 atoms): 9 s on 16 vCPUs (AMD EPYC).", "RPBE single points of the bicrystal and the perfect crystal, in our DFT code (120 atoms): 150 s on 16 vCPUs (AMD EPYC).", "RPBE single point of the cleaved cell, in our DFT code (120 atoms): 107 s on 32 vCPUs (AMD EPYC).", "search for the perfect crystal's weakest flat cut, on the learned potential PET-MAD (62 atoms): 40 s on 8 vCPUs (AMD EPYC).", "r²SCAN relaxation and single point of the cleaved cell, in our DFT code (62 atoms): 334 s on 16 vCPUs (Intel Xeon)."]}